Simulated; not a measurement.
{"formula": "Mg2RhIrO8", "space_group": "Cmmm", "property": "Bader charges", "method": {"name": "r²SCAN, with Bader's analysis of the density", "program": "our DFT code", "known_error": "In our tests on over 100 crystals, our DFT code's and VASP's mean charges of an element differed by 0.01 e in the median, and by about 0.3 e at most, in perchlorates, where our DFT code's match a calculation with all the electrons."}, "notes": ["Sites are numbered by element in the order of the structure's list, and are given only where an element's atoms differ by 0.05 e or more.", "A Bader charge is not an oxidation state: in a salt it's usually smaller, and in an alloy it also counts how the atoms share the space.", "Our own script averages the atoms' charges, and gives any maximum of the density on a bond between two like atoms of a non-metal or metalloid to those atoms.", "Electrons between the atoms, as in an electride, count as an atom's unless the density has a maximum there.", "The values leave out spin–orbit coupling.", "The remaining notes are on the crystal's structure and ground state.", "Without a U, r²SCAN can turn an insulating oxide or halide with moments into a metal.", "The magnetic orders were compared without spin–orbit coupling, which is strong on Rh, and can change which is lowest.", "r²SCAN can give a metal moments that are too large, or that the real one lacks, and can choose the wrong order."], "caution": "The crystal's structure or ground state is in some doubt; see the notes after the results.", "structure": {"cell": {"a": 6.406, "b": 6.575, "c": 6.143}, "sites": [["Mg", "4k", 0, 0, 0.2458], ["Rh", "2b", 0.5, 0, 0], ["Ir", "2c", 0.5, 0, 0.5], ["O", "4g", 0.2116, 0, 0], ["O", "4h", 0.2158, 0, 0.5], ["O", "8n", 0, 0.3124, 0.2559]], "relaxed_in": "r²SCAN", "starting_structure": "a calculated one from the Alexandria database"}, "values": {"mean_charges_e": {"Mg": 1.77, "Rh": 1.89, "Ir": 2.4, "O": -0.98}, "charges_of_unlike_sites_e": {"O1": -1.02, "O2": -1.01, "O3": -0.94}, "mean_basin_volumes_Å3": {"Mg": 4.6, "Rh": 10.3, "Ir": 10.4, "O": 12.4}}, "ground_state": {"method": "r²SCAN", "program": "our DFT code", "energy_above_hull_meV_per_atom": 100, "magnetic_order": "ferromagnetic", "kind_of_order_is_decided_in_this_method": false}, "notes_on_the_results": {"notes": ["The remaining notes are on the crystal's structure and ground state.", "The magnetic order is undecided, since the lowest states are too close to rank with confidence."]}, "run_times": {"this_property": ["Our DFT code, r²SCAN single point with Bader charges (12 atoms, 784 k-points, spin-polarised): 34 s on 16 vCPUs (AMD EPYC)."]}}